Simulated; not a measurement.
{"formula": "SrCo3P2", "space_group": "C2/m", "property": "plasma frequency and Fermi velocity", "method": {"name": "r²SCAN", "program": "The DFT code and BoltzTraP2 26.3.1", "known_error": "In our tests on 28 metals, its plasma frequencies missed the measured ones by 13% in the median and were mostly too high, most of all in the magnets Fe and FeSn, at 1.7 and 2.6 times the measured."}, "notes": ["BoltzTraP2 interpolated the bands from 636 irreducible k-points. The sums over the Fermi surface are at 300 K, without spin–orbit coupling. The plasma frequency is Drude's, unscreened. All electrons are taken to have one mean free path λ, which isn't calculated. Correlations that make electrons heavier are left out.", "These are the figures of the magnetic order that is given, and can change much with that order.", "The remaining notes are on the crystal's structure and ground state.", "r²SCAN puts the magnetic metals Cr, Fe and Co too low in energy beside many of their compounds, so one that has been made can seem unstable, most of all where that element is among its competing phases.", "r²SCAN can give a metal moments that are too large, or that the real one lacks, and can choose the wrong order."], "caution": "The crystal's structure or ground state is in some doubt; see the notes after the results.", "values": {"plasma_frequency_eV": 1.74, "rms_fermi_velocity_1e5_m_per_s": 2.23, "resistivity_times_mean_free_path_1e-16_ohm_m2": 40.2, "lowest_plasma_frequency_eV": 1.22, "highest_plasma_frequency_eV": 2.33, "resistivity_times_mean_free_path_along_best_axis_1e-16_ohm_m2": 23.0, "resistivity_times_mean_free_path_along_worst_axis_1e-16_ohm_m2": 73.9, "spin_polarisation_of_current_percent": 17}, "structure": {"cell": {"a": 15.581, "b": 3.682, "c": 9.369, "beta": 100.78}, "sites": [["Sr", "2a", 0, 0, 0], ["Sr", "4i", 0.1462, 0, 0.715], ["Co", "2d", 0, 0.5, 0.5], ["Co", "4i", 0.064, 0, 0.3595], ["Co", "4i", 0.2218, 0, 0.4031], ["Co", "4i", 0.3005, 0, 0.0026], ["Co", "4i", 0.3605, 0, 0.7708], ["P", "4i", 0.1995, 0, 0.1502], ["P", "4i", 0.3536, 0, 0.5371], ["P", "4i", 0.5011, 0, 0.2582]], "relaxed_in": "r²SCAN", "starting_structure": "a guess, made by putting other elements into a known structure and scaling its cell"}, "ground_state": {"method": "r²SCAN", "program": "dft", "energy_above_hull_meV_per_atom": 127, "magnetic_order": "ferrimagnetic"}, "notes_on_the_results": {"notes": ["The plasma frequency is 2.33 eV along b, 1.46 at 12° from the normal to the bc plane and 1.22 at 12° from c, with a root mean square of 1.74.", "The resistivity times λ is 23.0 × 10⁻¹⁶ Ω m² along b, 56.6 at 11° from the normal to the bc plane and 73.9 at 11° from c, with a harmonic mean of 40.2.", "The mean plasma frequency is 1.33 eV for the majority spin and 1.12 eV for the minority spin, which add in squares. In these sums the two spins have 0.16 and 0.18 states per eV and atom, with root-mean-square velocities of 2.47 and 1.99 × 10⁵ m/s. With one relaxation time, the current's spin polarisation is 17%, in favour of the majority spin.", "The remaining notes are on the crystal's structure and ground state.", "The crystal's relaxation moved far from the starting structure."]}, "run_times": {"this_property": ["r²SCAN single point with band energies, 6 runs (18 atoms, 480 k-points, spin-polarised): from 72 s (bands at 104 k-points) to 5.0 min (bands at 257 k-points) on 16 vCPUs, summing to 17 min.", "BoltzTraP2, band interpolation and Boltzmann transport, 3 runs (18 atoms): from 4 s (16 bands, 104 irreducible k-points) to 5 s (17 bands, 636 irreducible k-points) on 4 vCPUs (Intel Xeon), summing to 13 s.", "Together these used 4.5 vCPU-hours."]}}